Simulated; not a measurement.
{"formula": "GaS2", "space_group": "P-1", "property": "electronic permittivity and Born charges", "method": {"name": "HSE06 perturbation theory, with the ions held, on the structure from r²SCAN+rVV10", "program": "dft", "known_error": "In our tests of HSE06 on 19 crystals without moments, the electronic permittivity was typically 2% from the measured one, and at worst 35% too low."}, "notes": ["The indices and the reflectance, at normal incidence, hold well below the gap and above the vibrations, and the polarisability is by Clausius and Mossotti's relation. A single permittivity is a mean over directions, and the single index and the reflectance follow from the mean electronic permittivity. The principal indices are listed lowest first, and the birefringence is their spread.", "Tensors have x along a and y in the plane of a and b, and a Born tensor is that of the atom at its site's listed position, with a row for each direction of the field. An element's sites are numbered in the structure's order.", "The structure's stability wasn't tested in HSE06.", "The remaining notes are on the crystal's structure and ground state.", "The gap in r²SCAN+rVV10 is typically 20 to 30% too narrow, by our tests."], "caution": "Some of these results are doubtful; see the notes after them.", "structure": {"cell": {"a": 3.68, "b": 5.008, "c": 7.489, "alpha": 101.25, "beta": 96.86, "gamma": 96.01}, "sites": [["Ga", "2i", 0.21, 0.4938, 0.3301], ["S", "2i", 0.1502, 0.6793, 0.0863], ["S", "2i", 0.3166, 0.775, 0.6267]], "relaxed_in": "r²SCAN+rVV10", "starting_structure": "a calculated one from the Alexandria database"}, "values": {"electronic_permittivity": 5.09, "refractive_index": 2.26, "principal_refractive_indices": [2.078, 2.239, 2.435], "birefringence": 0.357, "reflectance_below_the_gap": 0.149, "electronic_polarisability_Å3_per_formula_unit": 9.17, "electronic_permittivity_tensor": [[5.07, 0.15, 0.28], [0.15, 4.36, -0.05], [0.28, -0.05, 5.84]], "born_charges_e": [{"site": "Ga", "mean": 2.53, "tensor": [[2.94, -0.11, 0.21], [0, 1.61, -0.26], [0.07, -0.68, 3.03]]}, {"site": "S1", "mean": -0.76, "tensor": [[-0.48, 0.11, -0.06], [0.08, -0.53, 0.33], [-0.02, 0.58, -1.26]]}, {"site": "S2", "mean": -1.77, "tensor": [[-2.46, -0.01, -0.15], [-0.07, -1.08, -0.07], [-0.05, 0.1, -1.77]]}]}, "ground_state": {"method": "r²SCAN+rVV10", "program": "dft", "energy_above_hull_meV_per_atom": 118, "magnetic_order": "none"}, "notes_on_the_results": {"notes": ["Light that passes straight through the layers has indices of 2.234 and 2.418, which differ by 0.184.", "Where the gap without exact exchange is narrow or closed, as it is here, HSE06's electronic permittivity can be far off."]}, "run_times": {"this_property": ["HSE06 single point (6 atoms, 72 k-points): 12 s on 16 vCPUs (AMD EPYC).", "HSE06 DFPT permittivity and Born charges with their ground state (6 atoms, 72 k-points, further k-points of its own for the field's response): 3.1 min on 16 vCPUs (AMD EPYC).", "Together these used 53 vCPU-minutes."]}}